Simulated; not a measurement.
{"formula": "ZnS2O7", "space_group": "P-1", "property": "band gap", "method": {"name": "HSE06, without phonons or spin–orbit coupling, but for the values that name the coupling", "program": "dft"}, "values": {"band_gap_eV": 7.0, "gap_type": "direct", "valence_top_at": "Γ", "conduction_bottom_at": "Γ", "least_direct_gap_eV": 7.0, "band_gap_with_spin_orbit_eV": 7.0}, "structure": {"cell": {"a": 4.872, "b": 7.019, "c": 8.162, "alpha": 93.37, "beta": 94.23, "gamma": 107.41}, "sites": [["Zn", "1a", 0, 0, 0], ["Zn", "1h", 0.5, 0.5, 0.5], ["S", "2i", 0.0259, 0.6528, 0.2732], ["S", "2i", 0.3626, 0.7445, 0.8147], ["O", "2i", 0.0977, 0.8241, 0.1778], ["O", "2i", 0.1425, 0.8444, 0.8191], ["O", "2i", 0.1228, 0.3228, 0.5833], ["O", "2i", 0.2654, 0.5736, 0.3048], ["O", "2i", 0.2092, 0.5135, 0.8567], ["O", "2i", 0.4131, 0.1934, 0.0498], ["O", "2i", 0.4609, 0.7342, 0.6521]], "relaxed_in": "r²SCAN", "starting_structure": "a guess, made by putting other elements into another crystal's structure, and relaxing or resizing it with learned potentials"}, "ground_state": {"method": "r²SCAN", "program": "dft", "energy_above_hull_meV_per_atom": 0, "band_gap_eV": 5.64, "magnetic_order": "none"}, "notes_on_the_results": {"notes": ["Spin–orbit coupling doesn't change the gap in r²SCAN on this structure, and so is taken not to change HSE06's."], "on_the_method": {"known_error": "In our tests on 19 crystals other than halides to which it gave over 6 eV, HSE06 missed the measured gap, mostly an edge of absorption, by 0.65 eV on average, and was usually too narrow."}}, "run_times": {"this_property": ["HSE06 single point with band energies (20 atoms, 24 k-points, bands at 4 k-points): 18 s on 16 vCPUs (AMD EPYC).", "r²SCAN+SOC single point with band energies (20 atoms, 40 k-points, with a search for the band edges over many further k-points): 19 s on 16 vCPUs (AMD EPYC).", "Together these used 9.9 vCPU-minutes.", "Of these, the runs added for a study of the band edges with spin–orbit coupling (methods run: r²SCAN+SOC) used 5.1 vCPU-minutes.", "A calculation may also rest on runs that weren't added for it."]}}